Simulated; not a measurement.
{"formula": "BAs", "space_group": "F-43m", "property": "the electronic and static permittivities, Born charges and optical vibrations at Γ", "method": {"name": "the dielectric response, starting from the crystal as relaxed in HSE06+D3", "program": "our DFT code", "run_in": "HSE06+D3", "as_run": ["Our DFT code calculated the response to a field and the vibrations at Γ by perturbation theory in HSE06+D3, for the relaxed crystal."], "by_quantity": ["birefringence: HSE06+D3, of the electrons alone, at long wavelengths; in size", "refractive index: HSE06+D3, of the electrons alone, at long wavelengths"], "in_general": "Perturbation theory gives the electronic permittivity and, except in most magnets, the Born charges. Where it can't take the ground state's functional, another stands in. Harmonic vibrations give the ions' part. Against measurements, r²SCAN's electronic permittivity was typically 5% off (HSE06's 2%), at worst 31% high or 66% low, and the top frequency 3%. Across 120 crystals, r²SCAN's static permittivity was typically 4% off below 20, and 21% above. Our DFT code gives the electrons' response and force constants. A repeat uses VASP. Our own scripts take slopes where runs give only forces or Berry phases, impose symmetry and sum rules, find the modes, and apply Gonze and Lee's formulas."}, "notes": ["Our DFT code calculated the response to a field and the vibrations at Γ by perturbation theory in HSE06+D3, for the relaxed crystal."], "values": {"electronic_permittivity": 8.82, "static_permittivity": 8.9, "refractive_index": 2.969, "birefringence": 0, "lowest_optical_vibration_at_Γ_in_cm⁻¹": 739, "highest_vibration_at_Γ_without_the_longitudinal_shift_in_cm⁻¹": 739, "highest_vibration_at_Γ_with_the_longitudinal_shift_in_cm⁻¹": 744}, "structure": {"cell": {"a": 4.724}, "sites": [["B", "4a", 0, 0, 0], ["As", "4c", 0.25, 0.25, 0.25]], "relaxed_in": "HSE06+D3", "starting_structure": "a measured one from the Crystallography Open Database"}, "notes_on_the_results": {"notes": ["Electronic permittivity ε∞, with the ions held: 8.82. Well below the gap and above the vibrations, the mean gives a refractive index of 2.969.", "Born charges in e, as means over directions: B −0.54, As +0.54.", "Static permittivity, with the ions free and the cell held: 8.92. The ions' part comes from the vibration at 739 cm⁻¹, whose kinetic energy is 87% B and 13% As.", "Optical vibrations at Γ, without the longitudinal shift, in cm⁻¹: 739* (×3). Those marked * are infrared-active. With the field that a long polar wave brings, the highest frequency in any direction is 744 cm⁻¹."]}, "run_times": {"this_calculation": ["Our DFT code, HSE06+D3 DFPT Γ-point phonons with their ground state (2 atoms, 7×7×7 k-mesh): 12 s on 16 vCPUs (Intel Xeon).", "Our DFT code, HSE06 single point (2 atoms, 5×5×5 k-mesh): 2 s on 16 vCPUs (Intel Xeon).", "Our DFT code, HSE06 DFPT permittivity and Born charges with their ground state (2 atoms, 5×5×5 k-mesh, 6×6×6 k-mesh for the field's response in a reduced basis, 4×4×4 k-mesh for the exact exchange in that response): 30 s on 16 vCPUs (Intel Xeon).", "Together these used 12 vCPU-minutes."]}}